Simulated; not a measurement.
{"formula": "MoO2F2", "space_group": "Cmcm", "property": "phonon spectrum", "method": {"name": "harmonic phonons by finite displacements in r²SCAN+rVV10", "program": "The DFT code for the forces and phonopy 4.13 for the interpolation, with our own scripts for the force constants and sums", "known_error": "In our tests of r²SCAN on insulators without moments, the highest optical frequency at Γ, without any longitudinal shift, was typically 1.3% from the measured one (91 crystals) and the entropy at 298 K 1.2% (62), with nine in ten within about 6 and 4%, but one soft polar mode was 30% too low."}, "notes": ["The force constants are from frozen waves at 10 distinct wavevectors, on a superlattice that is at least 11 Å across.", "The LO–TO splitting is from Born charges and ε∞ found by perturbation theory with r²SCAN.", "The optical frequencies at Γ are without the shift of the longitudinal modes.", "The sums over the modes are given whether or not the crystal survives to each temperature, and leave out anharmonicity and thermal expansion.", "An instability between the calculated wavevectors could be missed, as could a weak one to a uniform strain.", "The Debye temperature is that of a Debye spectrum with the same mean frequency, and can lie far from the usual one, which rests on the sound waves.", "The dispersion's lines are in the reciprocal axes of the conventional cell, and run from Γ up to the wave that doubles the primitive cell. A point with * is interpolated, which is least sure for the lowest branches, and can make a real mode imaginary. At ζ = 0 the longitudinal modes have their shift for that direction.", "Wavevectors q are in the reciprocal axes of the conventional cell.", "The remaining notes are on the crystal's structure and ground state.", "In a wide-gap oxide of Ti, V, Nb, Ta, Mo or W, the gap in r²SCAN+rVV10 is typically 0 to 15% below the measured edge of absorption, by our tests."], "caution": "Some of these results are doubtful; see the notes after them.", "structure": {"cell": {"a": 5.517, "b": 5.593, "c": 8.182}, "sites": [["Mo", "4c", 0, 0.1663, 0.25], ["O", "8g", 0.2439, 0.9768, 0.25], ["F", "8f", 0, 0.2543, 0.0318]], "relaxed_in": "r²SCAN+rVV10", "starting_structure": "a calculated one from the Alexandria database"}, "values": {"has_imaginary_modes": false, "highest_frequency_cm-1": 1050, "optical_frequencies_at_gamma_cm-1": [68, 71, 82, 195, 199, 199, 213, 231, 245, 248, 256, 287, 290, 306, 318, 350, 354, 363, 374, 645, 652, 668, 733, 804, 805, 900, 904], "highest_longitudinal_frequency_at_gamma_cm-1": 1018, "frequencies_at_zone_boundary_cm-1": {"q = (0, 0, 1/2)": [44, 44, 48, 48, 59, 59, 195, 195, 215, 215, 232, 232, 253, 253, 288, 288, 313, 313, 352, 352, 378, 378, 655, 655, 747, 747, 804, 804, 902, 902], "q = (1, 0, 0)": [63, 71, 82, 88, 115, 126, 151, 154, 167, 190, 197, 227, 233, 254, 272, 291, 354, 362, 374, 384, 406, 410, 648, 655, 674, 676, 952, 953, 1048, 1050], "q = (1, 0, 1/2)": [65, 65, 97, 97, 104, 104, 152, 152, 187, 187, 215, 215, 238, 238, 280, 280, 365, 365, 375, 375, 407, 407, 651, 651, 676, 676, 952, 952, 1048, 1048], "q = (1/2, 1/2, 0)": [91, 92, 95, 100, 107, 119, 190, 191, 204, 206, 224, 225, 242, 253, 295, 318, 329, 334, 360, 368, 376, 378, 635, 663, 681, 682, 858, 858, 1020, 1034], "q = (1/2, 1/2, 1/2)": [93, 93, 97, 97, 113, 113, 190, 190, 205, 205, 224, 224, 246, 246, 304, 304, 332, 332, 362, 362, 378, 378, 645, 645, 687, 687, 858, 858, 1027, 1027]}, "dispersion_cm-1": {"(ζ, 0, 0)": {"ζ = 0": [0, 0, 0, 68, 71, 82, 199, 199, 199, 213, 231, 245, 248, 256, 287, 290, 318, 332, 350, 354, 363, 374, 645, 652, 668, 733, 804, 900, 904, 1018], "ζ = 1/2": [67, 80, 121, 129, 130, 139, 148, 165, 193, 197, 199, 210, 231, 278, 280, 282, 332, 349, 362, 368, 375, 378, 644, 646, 663, 702, 924, 928, 1004, 1035], "ζ = 1": [63, 71, 82, 88, 115, 126, 151, 154, 167, 190, 197, 227, 233, 254, 272, 291, 354, 362, 374, 384, 406, 410, 648, 655, 674, 676, 952, 953, 1048, 1050]}, "(0, ζ, 0)": {"ζ = 0": [0, 0, 0, 68, 71, 82, 195, 199, 199, 213, 245, 248, 248, 256, 287, 290, 306, 318, 354, 363, 374, 378, 645, 652, 677, 733, 804, 805, 900, 1016], "ζ = 1/2": [59, 83, 94, 107, 138, 166, 167, 175, 175, 190, 192, 200, 235, 256, 268, 277, 329, 347, 364, 377, 382, 398, 634, 664, 667, 701, 888, 890, 1007, 1035], "ζ = 1": [63, 71, 82, 88, 115, 126, 151, 154, 167, 190, 197, 227, 233, 254, 272, 291, 354, 362, 374, 384, 406, 410, 648, 655, 674, 676, 952, 953, 1048, 1050]}, "(0, 0, ζ)": {"ζ = 0": [0, 0, 0, 68, 71, 82, 195, 199, 201, 213, 231, 245, 248, 256, 287, 290, 306, 318, 350, 354, 374, 382, 645, 668, 733, 759, 804, 805, 900, 904], "ζ = 1/4*": [24, 25, 30, 63, 65, 76, 195, 197, 205, 219, 225, 243, 248, 255, 288, 289, 309, 317, 350, 353, 375, 381, 648, 664, 738, 755, 804, 805, 900, 903], "ζ = 1/2": [44, 44, 48, 48, 59, 59, 195, 195, 215, 215, 232, 232, 253, 253, 288, 288, 313, 313, 352, 352, 378, 378, 655, 655, 747, 747, 804, 804, 902, 902]}}, "density_of_states": {"bin_width_cm-1": 100, "percent_of_modes": [11, 21, 21, 21, 1, 0, 12, 1, 4, 4, 5]}, "mean_frequency_cm-1": 382, "mean_frequency_by_element_cm-1": {"Mo": 291, "O": 476, "F": 335}, "debye_temperature_of_the_mean_frequency_K": 734, "widest_gap_cm-1": 224, "branch_groups": [{"branches": 22, "range_cm-1": [0, 410], "kinetic_energy_percent": {"F": 39, "O": 39, "Mo": 22}}, {"branches": 4, "range_cm-1": [634, 759], "kinetic_energy_percent": {"F": 82, "Mo": 17}}, {"branches": 4, "range_cm-1": [804, 1050], "kinetic_energy_percent": {"O": 87, "Mo": 12}}], "zero_point_energy_meV_per_atom": 71.1, "vibrational_free_energy_meV_per_atom": {"50 K": 71, "100 K": 69, "200 K": 59, "298 K": 41, "600 K": -49, "1000 K": -222}, "vibrational_entropy_J_per_K_mol_atoms": {"50 K": 1.6, "100 K": 5.7, "200 K": 14.1, "298 K": 20.8, "600 K": 35.4, "1000 K": 47.4}, "isochoric_heat_capacity_J_per_K_mol_atoms": {"50 K": 3.5, "100 K": 8.8, "200 K": 15.2, "298 K": 18.5, "600 K": 22.7, "1000 K": 24.0}, "isochoric_specific_heat_at_298_K_J_per_g_K": 0.559, "mean_on_site_force_constant_N_per_m": {"Mo": 881, "O": 311, "F": 179}, "rms_displacement_along_one_axis_at_298_K_Å": {"Mo": 0.08, "O": 0.111, "F": 0.117}, "rms_displacement_along_one_axis_at_0_K_Å": {"Mo": 0.035, "O": 0.062, "F": 0.064}, "rms_displacement_by_axis_at_298_K_Å": {"Mo": {"a": 0.073, "b": 0.073, "c": 0.093}, "O": {"a": 0.1, "b": 0.104, "c": 0.128}, "F": {"a": 0.124, "b": 0.125, "c": 0.1}}}, "ground_state": {"method": "r²SCAN+rVV10", "program": "dft", "energy_above_hull_meV_per_atom": 0, "magnetic_order": "none"}, "notes_on_the_results": {"notes": ["The zone's boundary is listed only where a wave doubles the cell. The softest mode there has 60% of its kinetic energy on Mo, 20% on F and 20% on O, and moves the atoms mostly along b.", "The displacements are rough, since they rest on long waves that slide layers, chains or molecules past one another."]}, "run_times": {"this_property": ["r²SCAN+rVV10 single point, 11 runs (10 atoms, 128 k-points): 10 to 17 s each on 4 vCPUs (AMD EPYC), summing to 2.8 min.", "r²SCAN+rVV10 single point, 51 runs: from 6 s (20 atoms, 64 k-points) to 21 s (40 atoms, 32 k-points) on 16 vCPUs (AMD EPYC), summing to 11 min.", "r²SCAN DFPT permittivity and Born charges with their ground state (10 atoms, 64 k-points, further k-points of its own for the field's response): 26 s on 4 vCPUs (AMD EPYC).", "phonopy, phonon spectrum and thermal properties from given force constants (10 atoms): 3 s on 4 vCPUs (AMD EPYC).", "phonopy, phonon density of states from given force constants (10 atoms): 3 s on 4 vCPUs (AMD EPYC).", "phonopy, phonon dispersion from given force constants (10 atoms): 2 s on 4 vCPUs (AMD EPYC).", "Together these used 3.1 vCPU-hours."]}}